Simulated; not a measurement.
{"formula": "K3NaOs2O9", "space_group": "P6_3/mmc", "property": "Mössbauer parameters", "of": {"nucleus": "189Os"}, "method": {"name": "r²SCAN", "program": "dft", "known_error": "These runs use the DFT code's usual PAW data, as the ground state did."}, "notes": ["The parameters are for atoms at rest. Velocities are for the γ ray of 36.2 keV. The coupling is eQVzz, for the ground level's tabulated quadrupole moment Q of +860 mb (Stone, IAEA, INDC(NDS)-0833, 2021).", "The hyperfine field rests on the calculated magnetic order, leaves out its orbital and dipolar parts, which can be as large, and isn't given as a value. It has hardly been tested at this nucleus, and may be several times off.", "The isomer shift is against a source of ¹⁸⁹Ir, from the density at the nucleus by a straight line that is fitted to the measured shifts of 5 sites. So few sites, none of them in an alloy, make the known error itself unsure, and three of them are complex ions, which we calculated in salts of our own choice. We haven't compared this nucleus's calculated couplings with measured ones.", "Spin–orbit coupling is left out, which can move the gradients at and beside Os. In our tests it moved some heavy elements' by next to nothing, and Bi's in Bi₂Se₃ by over half.", "The gradients are those of the magnetic state, whose order, uneven filling of the orbitals or slight distortion can give a site a gradient or an asymmetry that the structure's symmetry forbids.", "The gradient at Os depends on how its open d shell is filled, which spin–orbit coupling, left out here, can change. In our tests on four salts of Fe with nearly degenerate d orbitals, the splittings were mostly 1.6 to 3 times too large.", "Where the asymmetry is near 1, the signs and Vzz's axis say little.", "The remaining notes are on the crystal's structure and ground state.", "Without a U, r²SCAN can turn an insulating oxide or halide with moments into a metal.", "The magnetic orders were compared without spin–orbit coupling, which is strong on Os, and can change which is lowest.", "r²SCAN can give a metal moments that are too large, or that the real one lacks, and can choose the wrong order."], "caution": "The crystal's structure or ground state is in some doubt; see the notes after the results.", "structure": {"cell": {"a": 5.971, "c": 14.316}, "sites": [["K", "2b", 0, 0, 0.25], ["K", "4f", "1/3", "2/3", 0.1061], ["Na", "2a", 0, 0, 0], ["Os", "4f", "1/3", "2/3", 0.6496], ["O", "6h", 0.531, 0.062, 0.25], ["O", "12k", 0.1814, 0.3628, 0.5912]], "relaxed_in": "r²SCAN", "starting_structure": "a measured one from the Crystallography Open Database"}, "values": {"sites": {"Os": {"isomer_shift_mm_per_s": -1.98, "quadrupole_coupling_mm_per_s": -8.61, "Vzz_1e21_V_per_m2": -12.1, "asymmetry": 0.97, "Vzz_axis": "at right angles to c", "contact_hyperfine_field_T": null}}}, "ground_state": {"method": "r²SCAN", "program": "dft", "energy_above_hull_meV_per_atom": 0, "magnetic_order": "antiferromagnetic", "kind_of_order_is_decided_in_this_method": false}, "notes_on_the_results": {"notes": ["At Os the calculation gives a contact hyperfine field of size 37.3 T.", "By Löwdin's projections in the DFT code, Os's d orbitals hold 5.52 electrons, and dxy + dx²−y² − (dxz + dyz)/2 − dz² is −0.15, with z along the axis of Vzz. These counts move charge from anions to cations, so they compare only between sites with like neighbours, and to about 0.03 electron. A positive imbalance makes Vzz more positive, but uneven p orbitals, which aren't counted, often outweigh it.", "The remaining notes are on the crystal's structure and ground state.", "The magnetic order is undecided, since the lowest states are too close to rank with confidence.", "In its magnetic order, a distortion strains the crystal by up to 0.5% and shifts atoms by up to 0.09 Å, which is averaged out in the structure that is given.", "Spin–orbit coupling takes the ground state's density of states at the Fermi level from 0.13 to 0.21 per eV per atom."]}, "run_times": {"this_property": ["r²SCAN single point with electric field gradients (60 atoms, 120 k-points, spin-polarised): 3.1 min on 16 vCPUs (Intel Xeon).", "r²SCAN single point with electric field gradients on a coarser k-mesh as a check (60 atoms, 60 k-points, spin-polarised): 1.8 min on 16 vCPUs (Intel Xeon).", "r²SCAN single point (60 atoms, 200 k-points, spin-polarised): 10 min on 16 vCPUs (AMD EPYC).", "Together these used 4.0 vCPU-hours."]}}